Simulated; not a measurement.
{"formula": "Sc3ZrCo2", "space_group": "Pmc2_1", "property": "Bader charges", "method": {"name": "r²SCAN, with Bader's analysis of the density", "program": "our DFT code", "known_error": "In our tests on over 100 crystals, our DFT code's and VASP's mean charges of an element differed by 0.01 e in the median, and by about 0.3 e at most, in perchlorates, where our DFT code's match a calculation with all the electrons."}, "notes": ["Sites are numbered by element in the order of the structure's list, and are given only where an element's atoms differ by 0.05 e or more.", "A Bader charge is not an oxidation state: in a salt it's usually smaller, and in an alloy it also counts how the atoms share the space.", "Our own script averages the atoms' charges, and gives any maximum of the density on a bond between two like atoms of a non-metal or metalloid to those atoms.", "Electrons between the atoms, as in an electride, count as an atom's unless the density has a maximum there.", "The remaining notes are on the crystal's structure and ground state.", "r²SCAN puts the magnetic metals Cr, Fe and Co too low in energy beside many of their compounds, so one that has been made can seem unstable, most of all where that element is among its competing phases."], "structure": {"cell": {"a": 4.428, "b": 7.872, "c": 6.283}, "sites": [["Sc", "2a", 0, 0.0855, 0], ["Sc", "2a", 0, 0.3307, 0.377], ["Sc", "2b", 0.5, 0.1639, 0.6621], ["Zr", "2b", 0.5, 0.4199, 0.0362], ["Co", "2a", 0, 0.3459, 0.7899], ["Co", "2b", 0.5, 0.1667, 0.2481]], "relaxed_in": "r²SCAN", "starting_structure": "a calculated one from the Alexandria database"}, "values": {"mean_charges_e": {"Sc": 1.28, "Zr": 0.99, "Co": -2.42}, "charges_of_unlike_sites_e": {"Co1": -2.38, "Co2": -2.46}, "mean_basin_volumes_Å3": {"Sc": 12.5, "Zr": 17.8, "Co": 27.0}}, "ground_state": {"method": "r²SCAN", "program": "our DFT code", "energy_above_hull_meV_per_atom": 112, "magnetic_order": "none"}, "run_times": {"this_property": ["Our DFT code, r²SCAN single point with Bader charges (12 atoms, 420 k-points): 29 s on 16 vCPUs (AMD EPYC)."]}}